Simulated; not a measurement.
{"material": "amorphous Al₀.₆Ga₀.₄O₁.₅ on SiGe₃", "family": "amorphous insulators on silicon, germanium and other cubic channels", "design": {"channel": "SiGe3", "host": "Al", "guest": "Ga", "share": 0.4, "nitrogen": 0}, "what": "one periodic stack of amorphous Al₀.₆Ga₀.₄O₁.₅ and SiGe₃(001), with two interfaces", "formula": "Al36Ga24Ge64O106Si24", "method": "A stack is periodic, with two abrupt interfaces on SiGe₃(001), and has no native oxide, interlayer, hydrogen or fixed charge. The insulator has just enough extra anions to take the electrons of the faces' cut bonds. The channel is an unstrained, ordered cell of eight atoms, and not a random alloy. The insulator was melted and quenched between the faces by the learned potential PET-MAD, with every mass set to 25 u, under restraints that keep the channel whole, its back bonds free of anions, the anions apart and the film unpolarised. Then r²SCAN relaxed it for up to about eight steps at one k-point, with the channel's inner planes held, and lined up the two sides by the potentials at their atoms. The insulator's edges are medians over 6 cells of the glass alone, which PET-MAD quenched and r²SCAN relaxed. They are from PBE0 with 1/ε∞ of exact exchange, in one snapshot of PET-MAD's zero-point and 300 K vibrations. The channel's edges are HSE06's at r²SCAN's lattice, with the valence edge raised as spin–orbit coupling raises r²SCAN's. The code is our DFT code, but for the channel's lattice and spin–orbit shift and the glass's ε∞, which are VASP's.", "check_against_measurements": {"summary": "This method failed its check, against internal photoemission from one group on 12 channels and photoemission from seven groups on silicon. Between channels, a change in the insulator's conduction edge over the channel's valence edge was 0.68 eV off (root mean square), where 0.5 was allowed and predicting no change gives 0.70. A change of insulator was 0.69 eV off for electrons, against 0.64, and 0.87 for holes, against 0.92. Without silica, both were about twice as far off as predicting no change. Against internal photoemission, the conduction edges of insulators other than silica lay 0.5 eV too low on silicon, on average, and 0.5 eV too high on germanium. Barriers for holes were 0.7 eV too high on average, and Al₂O₃'s and HfO₂'s on silicon 0.9 to 2.3 eV too high. Nine of the alloy channels weren't compared, SiGe among them. The channel's gap, which the barrier for electrons subtracts, is unchecked, as are the density, the permittivity and the bonds.", "properties": {}}, "caveats": ["The potential feels no long-range field, and it sets where the ions near the interface end up, and so the interface's dipole. Melting eight pairs again in r²SCAN moved their mean barriers by up to 0.7 eV, and the standard errors leave that out.", "A stack has a gap if r²SCAN gives it over 0.3 eV at its one k-point. The others are averaged in, and the mean is unsound if they are the majority.", "By our own rule, a cell is partly crystallised if its cations' strongest Bragg peak is over half a perfect crystal's. Glassy ones have 0.15 to 0.4 of it, and some lie between.", "The hybrid's gaps of these glasses can miss those of real films by about 2 eV either way. Silica's is 9.9 eV against a measured 8.9 (Afanas'ev and Stesmans, 2000)."], "this_stack": {"electron_barrier_ev": 2.019, "hole_barrier_ev": 3.251, "r2scan_gap_at_one_k_point_ev": 0.709}, "mean_of_all_stacks": {"electron_barrier_ev": 1.166, "hole_barrier_ev": 4.102, "percent_with_a_gap": 90.0}, "partly_crystallised": false, "strongest_bragg_peak_of_the_cations": 0.153, "mean_atom_of_the_channel_faces": {"bonds_to_insulator_anions": 2.0, "bonds_to_insulator_cations": 0.062, "bonds_along_the_face": 0.125, "share_with_under_four_bonds": 0.062}, "largest_force_left_ev_angstrom": 0.12, "quench_ps": 14.7, "structure_from_learned_potential": {"lattice_angstrom": [[11.229, 0.0, 0.0], [0.0, 11.229, 0.0], [0.0, 0.0, 31.381]], "sites_fractional": [["Ge", 0.0345, 0.024, 0.4455], ["Ge", 0.1931, 0.2723, 0.4546], ["Ge", 0.0245, 0.5341, 0.4385], ["Ge", 0.2554, 0.763, 0.4486], ["Ge", 0.4847, 0.9736, 0.4394], ["Ge", 0.7469, 0.268, 0.439], ["Ge", 0.5525, 0.575, 0.4583], ["Ge", 0.7214, 0.7364, 0.4457], ["Ge", 0.3639, 0.1248, 0.4027], ["Ge", 0.3852, 0.6289, 0.407], ["Ge", 0.8777, 0.1281, 0.4024], ["Ge", 0.8673, 0.6352, 0.4007], ["Si", 0.1213, 0.384, 0.3964], ["Si", 0.1301, 0.8782, 0.4005], ["Si", 0.6145, 0.4008, 0.405], ["Si", 0.6301, 0.8736, 0.3971], ["Si", 0.2501, 0.9984, 0.3566], ["Si", 0.2586, 0.5041, 0.3594], ["Si", 0.7548, 0.0021, 0.3582], ["Si", 0.7485, 0.5005, 0.3585], ["Ge", 0.0005, 0.251, 0.3566], ["Ge", 0.0019, 0.7555, 0.3579], ["Ge", 0.4992, 0.2586, 0.3611], ["Ge", 0.5002, 0.7505, 0.3569], ["Ge", 0.1264, 0.1236, 0.3131], ["Ge", 0.3736, 0.3764, 0.3131], ["Ge", 0.1264, 0.6236, 0.3131], ["Ge", 0.3736, 0.8764, 0.3131], ["Ge", 0.6264, 0.1236, 0.3131], ["Ge", 0.8736, 0.3764, 0.3131], ["Ge", 0.6264, 0.6236, 0.3131], ["Ge", 0.8736, 0.8764, 0.3131], ["Ge", 0.0014, 0.9986, 0.2674], ["Ge", 0.2486, 0.2514, 0.2674], ["Ge", 0.0014, 0.4986, 0.2674], ["Ge", 0.2486, 0.7514, 0.2674], ["Ge", 0.5014, 0.9986, 0.2674], ["Ge", 0.7486, 0.2514, 0.2674], ["Ge", 0.5014, 0.4986, 0.2674], ["Ge", 0.7486, 0.7514, 0.2674], ["Ge", 0.3736, 0.1236, 0.2226], ["Ge", 0.3736, 0.6236, 0.2226], ["Ge", 0.8736, 0.1236, 0.2226], ["Ge", 0.8736, 0.6236, 0.2226], ["Si", 0.1264, 0.3764, 0.2226], ["Si", 0.1264, 0.8764, 0.2226], ["Si", 0.6264, 0.3764, 0.2226], ["Si", 0.6264, 0.8764, 0.2226], ["Si", 0.2486, 0.9986, 0.1789], ["Si", 0.2486, 0.4986, 0.1789], ["Si", 0.7486, 0.9986, 0.1789], ["Si", 0.7486, 0.4986, 0.1789], ["Ge", 0.0014, 0.2514, 0.1789], ["Ge", 0.0014, 0.7514, 0.1789], ["Ge", 0.5014, 0.2514, 0.1789], ["Ge", 0.5014, 0.7514, 0.1789], ["Ge", 0.1264, 0.1236, 0.1342], ["Ge", 0.3736, 0.3764, 0.1342], ["Ge", 0.1264, 0.6236, 0.1342], ["Ge", 0.3736, 0.8764, 0.1342], ["Ge", 0.6264, 0.1236, 0.1342], ["Ge", 0.8736, 0.3764, 0.1342], ["Ge", 0.6264, 0.6236, 0.1342], ["Ge", 0.8736, 0.8764, 0.1342], ["Ge", 0.012, 0.9921, 0.0885], ["Ge", 0.2595, 0.2434, 0.0849], ["Ge", 0.0096, 0.4898, 0.0865], ["Ge", 0.2549, 0.7494, 0.0873], ["Ge", 0.5068, 0.994, 0.0878], ["Ge", 0.7506, 0.2514, 0.0903], ["Ge", 0.5117, 0.4887, 0.0855], ["Ge", 0.7572, 0.7401, 0.0885], ["Ge", 0.3839, 0.108, 0.0375], ["Ge", 0.3866, 0.6171, 0.043], ["Ge", 0.88, 0.124, 0.0514], ["Ge", 0.872, 0.6073, 0.0418], ["Si", 0.1438, 0.3713, 0.0391], ["Si", 0.1454, 0.8839, 0.041], ["Si", 0.6478, 0.3695, 0.0385], ["Si", 0.6422, 0.871, 0.0463], ["Si", 0.305, 0.9602, 0.9834], ["Si", 0.2385, 0.5297, 0.9975], ["Si", 0.7644, 0.0012, 0.0069], ["Si", 0.7924, 0.46, 0.9906], ["Ge", 0.9963, 0.248, 0.0035], ["Ge", 0.021, 0.7313, 0.0067], ["Ge", 0.5631, 0.2015, 0.997], ["Ge", 0.5168, 0.7505, 0.0013], ["O", 0.3034, 0.8527, 0.6567], ["O", 0.0384, 0.1473, 0.963], ["O", 0.2988, 0.6406, 0.7099], ["O", 0.5299, 0.2359, 0.6281], ["O", 0.1132, 0.0996, 0.5806], ["O", 0.5525, 0.9881, 0.7946], ["O", 0.3095, 0.0749, 0.7164], ["O", 0.7512, 0.3648, 0.6079], ["O", 0.8961, 0.7086, 0.7039], ["O", 0.3328, 0.0725, 0.6215], ["O", 0.4681, 0.3789, 0.7149], ["Al", 0.5009, 0.3932, 0.7686], ["Al", 0.9811, 0.9637, 0.8504], ["O", 0.7632, 0.1477, 0.7657], ["O", 0.9304, 0.2829, 0.5508], ["Al", 0.4934, 0.5267, 0.8372], ["Ga", 0.126, 0.1722, 0.7146], ["Al", 0.7851, 0.4219, 0.6584], ["Al", 0.7545, 0.4699, 0.816], ["Al", 0.599, 0.3268, 0.5861], ["Ga", 0.0408, 0.7368, 0.5979], ["O", 0.1128, 0.6072, 0.5712], ["Al", 0.2744, 0.0095, 0.668], ["O", 0.3831, 0.6137, 0.864], ["O", 0.0046, 0.5222, 0.4961], ["Ga", 0.6042, 0.8449, 0.591], ["O", 0.1684, 0.5998, 0.4519], ["Al", 0.6707, 0.1245, 0.9049], ["O", 0.279, 0.4811, 0.5379], ["Al", 0.2505, 0.5785, 0.8952], ["Al", 0.3619, 0.3473, 0.5242], ["O", 0.6425, 0.5276, 0.8543], ["O", 0.6222, 0.9794, 0.887], ["Ga", 0.2045, 0.4264, 0.8097], ["O", 0.8321, 0.1286, 0.9108], ["O", 0.3557, 0.0602, 0.9445], ["Ga", 0.7869, 0.1704, 0.7066], ["O", 0.8469, 0.3484, 0.8321], ["Al", 0.5672, 0.8326, 0.7754], ["O", 0.8924, 0.3581, 0.9818], ["O", 0.0145, 0.941, 0.9044], ["Ga", 0.5851, 0.1591, 0.5207], ["O", 0.2274, 0.2668, 0.8262], ["O", 0.7164, 0.3101, 0.6902], ["O", 0.2771, 0.471, 0.7614], ["O", 0.7133, 0.8217, 0.6458], ["O", 0.9604, 0.9282, 0.6496], ["O", 0.5136, 0.3084, 0.5329], ["O", 0.1299, 0.0712, 0.6676], ["O", 0.6529, 0.3767, 0.787], ["Ga", 0.491, 0.9975, 0.8474], ["O", 0.7986, 0.8172, 0.4841], ["O", 0.6711, 0.0869, 0.9799], ["Ga", 0.6064, 0.9648, 0.6853], ["O", 0.7532, 0.0348, 0.6757], ["Ga", 0.4459, 0.0591, 0.7503], ["O", 0.1125, 0.93, 0.8203], ["Al", 0.1284, 0.8902, 0.5336], ["Ga", 0.9769, 0.5694, 0.7677], ["O", 0.148, 0.3268, 0.6977], ["O", 0.9384, 0.4574, 0.663], ["O", 0.2739, 0.2386, 0.5494], ["O", 0.8994, 0.6595, 0.6199], ["O", 0.3676, 0.8961, 0.8666], ["Al", 0.4132, 0.9444, 0.5233], ["O", 0.7133, 0.7457, 0.91], ["O", 0.7235, 0.5682, 0.6732], ["O", 0.4418, 0.1476, 0.8689], ["O", 0.2241, 0.6975, 0.8008], ["O", 0.269, 0.5393, 0.948], ["O", 0.5554, 0.9688, 0.6281], ["Al", 0.7461, 0.6743, 0.6296], ["O", 0.8461, 0.379, 0.459], ["Ga", 0.9285, 0.095, 0.7701], ["Al", 0.8336, 0.2286, 0.5908], ["O", 0.4448, 0.8399, 0.5659], ["Ga", 0.4945, 0.5879, 0.5717], ["Al", 0.2092, 0.4858, 0.7083], ["O", 0.4069, 0.8604, 0.9869], ["O", 0.6997, 0.7667, 0.7468], ["O", 0.8107, 0.5466, 0.7662], ["O", 0.0051, 0.9706, 0.4982], ["O", 0.2094, 0.9062, 0.9454], ["O", 0.1244, 0.8387, 0.7253], ["Al", 0.3268, 0.7553, 0.8412], ["Ga", 0.7453, 0.5951, 0.8974], ["O", 0.6851, 0.1937, 0.5667], ["O", 0.6958, 0.1913, 0.8535], ["O", 0.1316, 0.6158, 0.0121], ["O", 0.5037, 0.2166, 0.7823], ["Al", 0.1696, 0.2663, 0.8823], ["O", 0.9654, 0.7218, 0.7907], ["O", 0.4954, 0.5541, 0.7805], ["O", 0.7391, 0.5088, 0.9473], ["Al", 0.8672, 0.2163, 0.8621], ["O", 0.0127, 0.2922, 0.8822], ["Ga", 0.8178, 0.8129, 0.7905], ["Al", 0.4846, 0.0969, 0.6108], ["Al", 0.2139, 0.7546, 0.6878], ["O", 0.8783, 0.0743, 0.5959], ["O", 0.4564, 0.0796, 0.556], ["O", 0.508, 0.5718, 0.5113], ["Al", 0.6608, 0.2214, 0.799], ["O", 0.2858, 0.288, 0.9176], ["Al", 0.7111, 0.8511, 0.8709], ["Ga", 0.942, 0.3705, 0.5043], ["O", 0.096, 0.7162, 0.654], ["O", 0.6636, 0.7968, 0.8213], ["O", 0.3475, 0.6374, 0.5974], ["O", 0.9471, 0.1645, 0.7163], ["O", 0.1721, 0.115, 0.4453], ["Al", 0.0163, 0.0842, 0.6274], ["O", 0.1311, 0.375, 0.5959], ["O", 0.9839, 0.8264, 0.553], ["O", 0.5192, 0.4535, 0.5986], ["Al", 0.9873, 0.6091, 0.6708], ["Ga", 0.3571, 0.6372, 0.7643], ["Al", 0.4061, 0.1982, 0.9206], ["Al", 0.101, 0.8112, 0.9202], ["O", 0.5499, 0.1174, 0.7059], ["Al", 0.1857, 0.0823, 0.8129], ["Ga", 0.2698, 0.9932, 0.8986], ["O", 0.01, 0.7277, 0.9512], ["Al", 0.8614, 0.8866, 0.5274], ["O", 0.1, 0.1224, 0.7694], ["O", 0.689, 0.1689, 0.4753], ["O", 0.2607, 0.9857, 0.5281], ["O", 0.0904, 0.2908, 0.4972], ["O", 0.4267, 0.3849, 0.8265], ["O", 0.385, 0.8675, 0.4671], ["O", 0.1692, 0.467, 0.8678], ["O", 0.1923, 0.7629, 0.5021], ["Ga", 0.1081, 0.8015, 0.7828], ["Ga", 0.8077, 0.9514, 0.6255], ["O", 0.9035, 0.9298, 0.7553], ["Ga", 0.9808, 0.4388, 0.8556], ["O", 0.1863, 0.5003, 0.6522], ["O", 0.861, 0.9502, 0.9738], ["Ga", 0.1026, 0.2561, 0.5584], ["O", 0.9677, 0.2394, 0.6339], ["O", 0.043, 0.4526, 0.8002], ["Ga", 0.1612, 0.5912, 0.5153], ["Al", 0.9411, 0.0447, 0.9398], ["O", 0.9384, 0.1038, 0.8306], ["Al", 0.2233, 0.5137, 0.5963], ["O", 0.0699, 0.5648, 0.7204], ["O", 0.7455, 0.9029, 0.5664], ["O", 0.5352, 0.0072, 0.4917], ["O", 0.5116, 0.8948, 0.7246], ["Ga", 0.9644, 0.864, 0.7037], ["Al", 0.3218, 0.7928, 0.6017], ["Al", 0.272, 0.0949, 0.5695], ["O", 0.3368, 0.3119, 0.4693], ["O", 0.5555, 0.2206, 0.9373], ["O", 0.1823, 0.8396, 0.5845], ["O", 0.4285, 0.7708, 0.7949], ["Al", 0.0657, 0.3646, 0.6481], ["O", 0.8681, 0.5579, 0.8591], ["O", 0.6273, 0.6797, 0.5902], ["Ga", 0.547, 0.2718, 0.6851], ["O", 0.3377, 0.0762, 0.8022], ["Al", 0.3885, 0.2268, 0.8224], ["Al", 0.7614, 0.6418, 0.7229], ["O", 0.8527, 0.8811, 0.8454], ["O", 0.1753, 0.0996, 0.8716], ["O", 0.196, 0.7286, 0.886]]}, "structure_after_r2scan": {"lattice_angstrom": [[11.229, 0.0, 0.0], [0.0, 11.229, 0.0], [0.0, 0.0, 31.381]], "sites_fractional": [["Ge", 0.0506, 0.03, 0.4414], ["Ge", 0.1863, 0.2881, 0.456], ["Ge", 0.0146, 0.5348, 0.4391], ["Ge", 0.2453, 0.7611, 0.4498], ["Ge", 0.4769, 0.9667, 0.4434], ["Ge", 0.7381, 0.2598, 0.4402], ["Ge", 0.5374, 0.5677, 0.4584], ["Ge", 0.7012, 0.7252, 0.4462], ["Ge", 0.3517, 0.1085, 0.4042], ["Ge", 0.3789, 0.6323, 0.408], ["Ge", 0.8793, 0.1295, 0.404], ["Ge", 0.8568, 0.634, 0.4019], ["Si", 0.1149, 0.3898, 0.3959], ["Si", 0.1277, 0.8726, 0.3993], ["Si", 0.6083, 0.3943, 0.4065], ["Si", 0.6245, 0.8748, 0.3986], ["Si", 0.2442, 0.9909, 0.3547], ["Si", 0.2572, 0.5064, 0.3593], ["Si", 0.7544, 0.0016, 0.3591], ["Si", 0.743, 0.4959, 0.3586], ["Ge", 0.999, 0.2509, 0.3564], ["Ge", 0.9956, 0.7506, 0.3579], ["Ge", 0.49, 0.2558, 0.3628], ["Ge", 0.498, 0.7496, 0.357], ["Ge", 0.1264, 0.1236, 0.3131], ["Ge", 0.3736, 0.3764, 0.3131], ["Ge", 0.1264, 0.6236, 0.3131], ["Ge", 0.3736, 0.8764, 0.3131], ["Ge", 0.6264, 0.1236, 0.3131], ["Ge", 0.8736, 0.3764, 0.3131], ["Ge", 0.6264, 0.6236, 0.3131], ["Ge", 0.8736, 0.8764, 0.3131], ["Ge", 0.0014, 0.9986, 0.2674], ["Ge", 0.2486, 0.2514, 0.2674], ["Ge", 0.0014, 0.4986, 0.2674], ["Ge", 0.2486, 0.7514, 0.2674], ["Ge", 0.5014, 0.9986, 0.2674], ["Ge", 0.7486, 0.2514, 0.2674], ["Ge", 0.5014, 0.4986, 0.2674], ["Ge", 0.7486, 0.7514, 0.2674], ["Ge", 0.3736, 0.1236, 0.2226], ["Ge", 0.3736, 0.6236, 0.2226], ["Ge", 0.8736, 0.1236, 0.2226], ["Ge", 0.8736, 0.6236, 0.2226], ["Si", 0.1264, 0.3764, 0.2226], ["Si", 0.1264, 0.8764, 0.2226], ["Si", 0.6264, 0.3764, 0.2226], ["Si", 0.6264, 0.8764, 0.2226], ["Si", 0.2486, 0.9986, 0.1789], ["Si", 0.2486, 0.4986, 0.1789], ["Si", 0.7486, 0.9986, 0.1789], ["Si", 0.7486, 0.4986, 0.1789], ["Ge", 0.0014, 0.2514, 0.1789], ["Ge", 0.0014, 0.7514, 0.1789], ["Ge", 0.5014, 0.2514, 0.1789], ["Ge", 0.5014, 0.7514, 0.1789], ["Ge", 0.1264, 0.1236, 0.1342], ["Ge", 0.3736, 0.3764, 0.1342], ["Ge", 0.1264, 0.6236, 0.1342], ["Ge", 0.3736, 0.8764, 0.1342], ["Ge", 0.6264, 0.1236, 0.1342], ["Ge", 0.8736, 0.3764, 0.1342], ["Ge", 0.6264, 0.6236, 0.1342], ["Ge", 0.8736, 0.8764, 0.1342], ["Ge", 0.0069, 0.9973, 0.0892], ["Ge", 0.2547, 0.247, 0.0855], ["Ge", 0.0041, 0.4935, 0.0866], ["Ge", 0.2499, 0.7537, 0.0872], ["Ge", 0.4989, 0.0004, 0.0887], ["Ge", 0.7463, 0.2543, 0.0912], ["Ge", 0.5093, 0.4902, 0.0866], ["Ge", 0.7528, 0.7421, 0.0894], ["Ge", 0.3714, 0.1103, 0.038], ["Ge", 0.3756, 0.6091, 0.0432], ["Ge", 0.8729, 0.1274, 0.0515], ["Ge", 0.8621, 0.6088, 0.0423], ["Si", 0.1332, 0.371, 0.0395], ["Si", 0.1335, 0.8867, 0.041], ["Si", 0.6387, 0.3698, 0.0394], ["Si", 0.6375, 0.8777, 0.0487], ["Si", 0.2785, 0.966, 0.9858], ["Si", 0.2197, 0.5313, 0.9985], ["Si", 0.7502, 0.0097, 0.0081], ["Si", 0.7781, 0.4627, 0.9924], ["Ge", 0.984, 0.2533, 0.0031], ["Ge", 0.0072, 0.7351, 0.0089], ["Ge", 0.5441, 0.2067, 0.9998], ["Ge", 0.4841, 0.773, 0.0134], ["O", 0.2703, 0.8635, 0.6584], ["O", 0.0223, 0.1519, 0.9622], ["O", 0.2671, 0.6513, 0.7123], ["O", 0.5064, 0.2411, 0.6304], ["O", 0.0918, 0.1084, 0.5831], ["O", 0.525, 0.9931, 0.7989], ["O", 0.3071, 0.0813, 0.716], ["O", 0.7253, 0.3733, 0.6098], ["O", 0.8645, 0.7192, 0.7055], ["O", 0.3058, 0.0815, 0.6233], ["O", 0.438, 0.3823, 0.7178], ["Al", 0.4715, 0.3975, 0.7713], ["Al", 0.9534, 0.9688, 0.8521], ["O", 0.7296, 0.152, 0.7728], ["O", 0.9124, 0.2876, 0.5523], ["Al", 0.4633, 0.5317, 0.8392], ["Ga", 0.0657, 0.1923, 0.7154], ["Al", 0.7609, 0.4256, 0.6609], ["Al", 0.726, 0.4776, 0.8188], ["Al", 0.5758, 0.3306, 0.587], ["Ga", 0.0158, 0.7476, 0.5979], ["O", 0.087, 0.6157, 0.572], ["Al", 0.2478, 0.0228, 0.671], ["O", 0.3543, 0.6196, 0.8659], ["O", 0.9956, 0.5158, 0.4966], ["Ga", 0.5707, 0.8464, 0.5981], ["O", 0.1549, 0.6045, 0.453], ["Al", 0.6453, 0.1283, 0.9094], ["O", 0.2599, 0.4903, 0.5411], ["Al", 0.2225, 0.5841, 0.8965], ["Al", 0.349, 0.3587, 0.5285], ["O", 0.6115, 0.5323, 0.8576], ["O", 0.595, 0.9845, 0.891], ["Ga", 0.1745, 0.4326, 0.8117], ["O", 0.8075, 0.1332, 0.9139], ["O", 0.3247, 0.0661, 0.9466], ["Ga", 0.7325, 0.1681, 0.7129], ["O", 0.817, 0.3532, 0.8342], ["Al", 0.5387, 0.8371, 0.7794], ["O", 0.8822, 0.3658, 0.9823], ["O", 0.9914, 0.9443, 0.9057], ["Ga", 0.5714, 0.1603, 0.5227], ["O", 0.1948, 0.2729, 0.8284], ["O", 0.6886, 0.3172, 0.6924], ["O", 0.244, 0.4801, 0.7632], ["O", 0.6798, 0.8235, 0.6505], ["O", 0.9378, 0.9333, 0.6519], ["O", 0.4989, 0.3092, 0.5331], ["O", 0.102, 0.0846, 0.6721], ["O", 0.622, 0.3845, 0.7911], ["Ga", 0.4635, 0.0031, 0.8515], ["O", 0.7629, 0.7953, 0.4907], ["O", 0.6529, 0.0935, 0.9821], ["Ga", 0.5835, 0.9595, 0.6891], ["O", 0.7338, 0.0239, 0.683], ["Ga", 0.4276, 0.0658, 0.7537], ["O", 0.083, 0.9386, 0.8211], ["Al", 0.112, 0.8963, 0.5316], ["Ga", 0.9477, 0.5763, 0.7696], ["O", 0.1105, 0.3411, 0.7001], ["O", 0.912, 0.4704, 0.6626], ["O", 0.2561, 0.2469, 0.551], ["O", 0.8693, 0.6756, 0.6203], ["O", 0.3382, 0.9026, 0.869], ["Al", 0.3967, 0.9486, 0.5267], ["O", 0.6831, 0.7489, 0.9137], ["O", 0.6977, 0.5723, 0.6758], ["O", 0.4107, 0.1529, 0.8716], ["O", 0.1943, 0.7058, 0.8029], ["O", 0.2483, 0.5434, 0.949], ["O", 0.5266, 0.9757, 0.6334], ["Al", 0.7164, 0.678, 0.6323], ["O", 0.8278, 0.3778, 0.4607], ["Ga", 0.8935, 0.1028, 0.7735], ["Al", 0.8123, 0.2375, 0.5928], ["O", 0.4185, 0.8455, 0.5704], ["Ga", 0.465, 0.5921, 0.5718], ["Al", 0.1767, 0.497, 0.7103], ["O", 0.3869, 0.867, 0.986], ["O", 0.6704, 0.7706, 0.7507], ["O", 0.7816, 0.5526, 0.7685], ["O", 0.027, 0.9812, 0.4927], ["O", 0.1846, 0.9085, 0.9475], ["O", 0.0916, 0.8467, 0.7272], ["Al", 0.2975, 0.762, 0.8434], ["Ga", 0.7156, 0.5987, 0.9001], ["O", 0.6665, 0.1996, 0.5691], ["O", 0.6662, 0.2011, 0.8593], ["O", 0.1238, 0.6257, 0.0149], ["O", 0.4762, 0.2226, 0.7861], ["Al", 0.1387, 0.2702, 0.8848], ["O", 0.9361, 0.7278, 0.7937], ["O", 0.464, 0.5584, 0.7827], ["O", 0.7181, 0.5097, 0.9497], ["Al", 0.8384, 0.2233, 0.8652], ["O", 0.9825, 0.2997, 0.8851], ["Ga", 0.7881, 0.818, 0.7941], ["Al", 0.4586, 0.1024, 0.6138], ["Al", 0.1819, 0.765, 0.6897], ["O", 0.8504, 0.0827, 0.6013], ["O", 0.4393, 0.0839, 0.559], ["O", 0.4866, 0.577, 0.5111], ["Al", 0.6309, 0.2313, 0.8049], ["O", 0.2552, 0.2925, 0.9201], ["Al", 0.6835, 0.8556, 0.8748], ["Ga", 0.9287, 0.3658, 0.5038], ["O", 0.0693, 0.722, 0.6544], ["O", 0.6342, 0.8022, 0.8254], ["O", 0.3214, 0.6457, 0.6002], ["O", 0.8996, 0.1758, 0.7198], ["O", 0.1993, 0.1313, 0.4388], ["Al", 0.9926, 0.0936, 0.6293], ["O", 0.1075, 0.3852, 0.5962], ["O", 0.9584, 0.8382, 0.5511], ["O", 0.4791, 0.4503, 0.5955], ["Al", 0.9559, 0.6224, 0.6718], ["Ga", 0.3264, 0.6438, 0.7665], ["Al", 0.3765, 0.2033, 0.9233], ["Al", 0.0761, 0.815, 0.9221], ["O", 0.5491, 0.1283, 0.7111], ["Al", 0.1541, 0.092, 0.8132], ["Ga", 0.2386, 0.9996, 0.9003], ["O", 0.9904, 0.7274, 0.9535], ["Al", 0.8144, 0.8576, 0.5355], ["O", 0.0661, 0.1313, 0.7699], ["O", 0.6759, 0.1648, 0.4773], ["O", 0.2461, 0.9917, 0.5304], ["O", 0.0725, 0.2764, 0.4955], ["O", 0.3934, 0.3904, 0.8285], ["O", 0.3727, 0.8664, 0.4709], ["O", 0.1388, 0.4739, 0.8698], ["O", 0.1805, 0.7654, 0.5037], ["Ga", 0.0782, 0.8085, 0.7845], ["Ga", 0.783, 0.9565, 0.6301], ["O", 0.8726, 0.9369, 0.7594], ["Ga", 0.9512, 0.4445, 0.8573], ["O", 0.162, 0.5069, 0.6538], ["O", 0.8438, 0.9552, 0.9749], ["Ga", 0.0844, 0.2628, 0.5597], ["O", 0.9465, 0.2502, 0.6358], ["O", 0.0131, 0.4593, 0.8021], ["Ga", 0.1438, 0.5969, 0.5169], ["Al", 0.921, 0.0505, 0.9405], ["O", 0.9097, 0.11, 0.834], ["Al", 0.1988, 0.5234, 0.598], ["O", 0.0382, 0.5767, 0.7217], ["O", 0.7132, 0.9024, 0.5734], ["O", 0.5228, 0.0051, 0.4958], ["O", 0.4862, 0.9004, 0.7289], ["Ga", 0.931, 0.8754, 0.707], ["Al", 0.2918, 0.8006, 0.6044], ["Al", 0.2504, 0.1021, 0.5707], ["O", 0.3244, 0.3352, 0.4727], ["O", 0.5266, 0.223, 0.9408], ["O", 0.1548, 0.8472, 0.5845], ["O", 0.4003, 0.775, 0.7979], ["Al", 0.0414, 0.3787, 0.6483], ["O", 0.8367, 0.5629, 0.861], ["O", 0.5965, 0.6806, 0.5938], ["Ga", 0.5197, 0.2798, 0.687], ["O", 0.3063, 0.0848, 0.8037], ["Al", 0.3565, 0.2311, 0.8246], ["Al", 0.7325, 0.6484, 0.7254], ["O", 0.8244, 0.8861, 0.8491], ["O", 0.1446, 0.1057, 0.8731], ["O", 0.1693, 0.7338, 0.8875]]}, "definitions": "The barrier for holes is the channel's valence edge less the insulator's, and that for electrons is the insulator's conduction edge less the channel's. By our own rule, the glass's valence edge passes over one filled level for every 20 anions, which in oxides usually puts it 0.2 to 0.7 eV under the highest, and with nitrogen can put it further. Its conduction edge passes over up to as many empty levels that are spread over fewer than ten atoms.", "run_times": ["r²SCAN and HSE06 on the channel's crystal in our DFT code (8 atoms): 227 s on 16 vCPUs (AMD EPYC).", "melt, quench and vibrations of the glass with PET-MAD, 6 runs (125 atoms): 2,132 to 4,314 s each on 4 vCPUs (AMD EPYC).", "r²SCAN relaxation of the glass in our DFT code, 6 runs (125 atoms): 94 to 353 s each on 16 vCPUs (AMD EPYC, Intel Xeon).", "levels of the glass in our DFT code, once with HSE06 and twice with dielectric-dependent PBE0, 6 runs (125 atoms): 272 to 484 s each on 16 vCPUs (AMD EPYC, Intel Xeon).", "melt and quench of the insulator on the channel with PET-MAD, 10 runs (254 atoms): 808 to 1,592 s each on 16 vCPUs (AMD EPYC, Intel Xeon).", "r²SCAN relaxation of the stack in our DFT code, 10 runs (254 atoms): 238 to 955 s each on 16 vCPUs (AMD EPYC, Intel Xeon)."]}